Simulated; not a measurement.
{"material": "YCu₅ on InAlAs₂(001)", "family": "metallic compounds on III–V and II–VI semiconductors", "design": {"semiconductor": "InAlAs2", "face": "(001)", "contact": "YCu5"}, "name": "YCu₅ on InAlAs₂(001)", "semiconductor": "InAlAs2", "semiconductor_face": "(001)", "contact": "YCu5", "contact_structure": "relaxed from COD 2106139", "contact_space_group": "P6/mmm", "spin": "none, so any magnetic order is left out", "terminating_element": null, "segregated_element": null, "method": "Periodic cells of alternating semiconductor and contact, each with two interfaces and its own orientation of the contact, which takes the strain. The learned potential PET-MAD chose each cell's endings and arrangement. Our DFT code then relaxed all but the semiconductor's middle in r²SCAN (PAW, 480 eV). A barrier joins r²SCAN's Fermi level to the bulk's HSE06 band edges through the electrostatic potential in that middle, with spin–orbit coupling in the valence edge. It and the interface energy are means of the cell's two interfaces. The interface energy is against the bulk semiconductor and the strained contact, whose strain energy is the learned potential's, at the chemical potentials given, which are in the middle of any range that is left free, and against the pure element for any added atoms. That with no reservoir has each cell at the potentials that favour it least, of those that the two crystals allow with the difference between the two mixed elements held as given. A relaxation has settled once its forces are under 0.12 eV/Å and the next step promises under 0.03 eV, or once they are under 0.35 eV/Å and two steps have gained under 0.03 eV.", "check_against_measurements": {"summary": "This method failed its comparison with measurements on such contacts. Against 47 published barriers of cleanly laid contacts on III–V crystals, nearly all pure metals and two on an antimony-covered face, it was 0.30 eV off (root mean square), and 0.19 eV too low on average. The difference between two contacts on one crystal was 0.22 eV off, which is worse than the 0.17 eV of predicting none, though the difference between two semiconductors under one metal did beat that. These compounds, the ordered alloys and interface energies are unchecked. So these values are this method's, and aren't known to be a real contact's.", "properties": {}}, "notes": ["arsenic's chemical potential is against its layers as r²SCAN relaxed them, which lie much further apart than in grey arsenic", "every interface is clean and at 0 K; the search lets the outer 3 to 4 Å of each crystal mix, which for a reactive metal can take up most or all of the contact, as that may be only 11 Å thick", "the search is short and can miss the lowest arrangement, and the barriers have no image lowering or band bending", "the k-mesh is shifted to leave out the zone's centre, so states at a band's very edge aren't sampled; a negative barrier means that the Fermi level lies in the band, and its size is rough", "VASP supplied the band edges' small steps from the k-mesh to the true extrema, and the spin–orbit shift", "the two mixed elements' chemical potentials differ as the energies of formation of InAs and AlAs do, or as nearly as the contact allows", "InAlAs₂ is an ordered crystal, which stands for the alloy with equal parts"], "caution": "Some of these results are doubtful; see the notes after them.", "electron_barrier_eV": 0.29, "hole_barrier_eV": 1.07, "hse06_band_gap_eV": 1.36, "interface_energy_J_per_m2": 0.13, "interface_energy_with_no_reservoir_J_per_m2": 0.56, "values_are": "means over the cells", "cells_without_a_result": 0, "barrier_standard_error_eV": 0.11, "barrier_standard_error_is": "from these cells' scatter", "chemical_potentials_against_the_elements_eV": {"In": -0.37, "Al": -0.85, "As": -0.37, "Y": -0.6, "Cu": -0.12}, "cells": [{"contact_face": "(11-20)", "contact_strains_percent": [2.9, -3.9], "area_angstrom2": 69.1, "formula": "Al16As36Cu52In16Y14", "electron_barrier_eV": 0.17, "hole_barrier_eV": 1.19, "interface_energy_J_per_m2": 0.13, "rough_electron_barriers_at_the_semiconductors_upper_and_lower_faces_from_the_field_in_its_middle_eV": [0.02, 0.33], "k_mesh": [4, 4, 1], "largest_force_eV_per_angstrom": 0.061, "relaxation_settled": true, "thickest_mixed_layer_angstrom": 0.6, "contact_atoms": 66, "contact_atoms_over_3.6_angstrom_from_the_semiconductors": 44, "structure_from_the_learned_potential": {"lattice_angstrom": [[8.311, 0.0, 0.0], [0.0, 8.311, 0.0], [4.024, 0.064, 39.248]], "species": ["Cu", "Cu", "Cu", "Y", "Cu", "Cu", "Y", "Cu", "Cu", "Cu", "Cu", "Cu", "Cu", "Cu", "Cu", "Cu", "Cu", "Y", "Y", "As", "As", "As", "As", "Y", "In", "In", "In", "As", "As", "As", "As", "In", "Al", "Al", "Al", "Al", "As", "As", "As", "As", "In", "In", "In", "In", "As", "As", "As", "As", "Al", "Al", "Al", "Al", "As", "As", "As", "As", "In", "In", "In", "In", "As", "As", "As", "As", "Al", "Al", "Al", "Al", "As", "As", "As", "As", "In", "In", "In", "In", "As", "As", "As", "As", "Al", "Al", "Al", "Al", "As", "As", "As", "As", "Y", "Cu", "Cu", "Y", "Y", "Cu", "Cu", "Cu", "Cu", "Cu", "Cu", "Cu", "Cu", "Y", "Cu", "Cu", "Cu", "Y", "Cu", "Cu", "Cu", "Cu", "Y", "Y", "Cu", "Cu", "Cu", "Cu", "Cu", "Cu", "Cu", "Cu", "Cu", "Cu", "Y", "Y", "Cu", "Cu", "Cu", "Cu", "Cu", "Cu", "Cu", "Cu", "Cu", "Cu"], "cartesian_positions_angstrom": [[0.132, 0.812, -15.989], [2.208, 2.124, -16.003], [6.373, 2.126, -15.964], [4.282, 6.269, -16.044], [0.136, 3.49, -15.9], [4.29, 0.796, -15.886], [0.124, 6.342, -15.92], [4.297, 3.45, -15.876], [2.209, 0.085, -14.728], [6.368, 0.061, -14.729], [2.248, 4.148, -14.723], [6.352, 4.191, -14.742], [0.127, 4.77, -13.596], [6.447, 6.292, -13.619], [2.193, 6.28, -13.7], [4.323, 7.568, -13.502], [4.338, 4.967, -13.473], [0.053, 1.921, -13.332], [4.288, 2.14, -13.23], [2.212, 0.301, -12.17], [6.309, 0.116, -12.085], [2.056, 4.031, -12.15], [6.397, 4.195, -12.045], [0.226, 6.659, -11.56], [3.65, 6.253, -11.31], [2.064, 2.164, -10.186], [6.278, 2.111, -10.223], [4.175, 2.093, -8.647], [0.004, 2.088, -8.589], [0.338, 6.246, -8.7], [3.839, 6.225, -8.602], [6.203, 6.013, -9.66], [0.018, -0.042, -7.27], [0.034, 4.209, -7.269], [4.141, 8.323, -7.265], [4.13, 4.143, -7.242], [6.235, -0.012, -5.948], [6.241, 4.173, -5.947], [2.08, 0.007, -5.912], [2.076, 4.147, -5.896], [6.233, 6.233, -4.298], [6.233, 2.078, -4.298], [2.078, 6.233, -4.298], [2.078, 2.078, -4.298], [0.0, 6.233, -2.695], [0.0, 2.078, -2.695], [4.156, 6.233, -2.695], [4.156, 2.078, -2.695], [0.0, 0.0, -1.348], [0.0, 4.156, -1.348], [4.156, 8.311, -1.348], [4.156, 4.156, -1.348], [6.233, 0.0, 0.0], [6.233, 4.156, 0.0], [2.078, 0.0, 0.0], [2.078, 4.156, 0.0], [6.233, 6.233, 1.603], [6.233, 2.078, 1.603], [2.078, 6.233, 1.603], [2.078, 2.078, 1.603], [0.0, 6.233, 3.206], [0.0, 2.078, 3.206], [4.156, 6.233, 3.206], [4.156, 2.078, 3.206], [0.0, 0.0, 4.554], [0.0, 4.156, 4.554], [4.156, 8.311, 4.554], [4.156, 4.156, 4.554], [6.241, 0.005, 5.923], [6.242, 4.14, 5.928], [2.069, 0.006, 5.922], [2.069, 4.142, 5.928], [6.326, 6.231, 7.483], [1.978, 6.233, 7.483], [6.245, 2.071, 7.522], [2.055, 2.071, 7.522], [4.152, 6.246, 8.96], [8.307, 2.005, 9.161], [4.151, 2.075, 9.16], [8.309, 6.197, 9.227], [4.15, 4.259, 10.34], [4.154, 8.217, 10.373], [8.306, 4.034, 10.513], [8.308, 0.001, 10.595], [6.132, 4.245, 11.907], [2.167, 4.248, 11.909], [2.154, 8.204, 11.969], [6.149, 8.194, 11.97], [4.154, 2.06, 12.594], [1.3, 2.337, 13.112], [7.015, 2.342, 13.112], [8.301, 5.89, 13.111], [4.146, 6.266, 13.143], [0.0, 0.381, 13.28], [6.115, 0.329, 14.435], [2.198, 0.329, 14.437], [2.214, 4.111, 14.476], [6.094, 4.112, 14.477], [8.31, 7.631, 15.567], [6.228, 6.347, 15.595], [2.081, 6.346, 15.595], [8.308, 2.15, 15.697], [4.155, 7.7, 15.652], [4.154, 5.006, 15.72], [8.309, 4.97, 15.741], [4.152, 2.176, 15.917], [2.062, 0.101, 16.936], [6.245, 0.102, 16.936], [2.073, 4.279, 16.95], [6.235, 4.279, 16.952], [8.305, 6.375, 18.196], [4.15, 6.365, 18.218], [8.31, 0.85, 18.249], [4.154, 0.816, 18.315], [8.31, 3.56, 18.229], [4.155, 3.59, 18.294], [2.078, 2.194, 18.253], [6.231, 2.193, 18.252], [2.074, 4.293, 19.479], [6.235, 4.287, 19.486], [2.068, 0.105, 19.485], [6.241, 0.108, 19.486], [8.306, 2.201, 20.801], [4.154, 2.223, 20.782], [8.31, 4.989, 20.703], [4.155, 5.017, 20.773], [8.312, 7.722, 20.724], [4.155, 7.719, 20.75], [2.075, 6.352, 20.763], [6.234, 6.351, 20.753], [2.07, 0.127, 22.014], [6.239, 0.112, 22.019], [2.072, 4.253, 21.997], [6.239, 4.27, 22.014]]}, "structure_relaxed_in_r2scan": {"lattice_angstrom": [[8.311, 0.0, 0.0], [0.0, 8.311, 0.0], [4.027, 0.046, 39.283]], "species": ["Cu", "Cu", "Cu", "Y", "Cu", "Cu", "Y", "Cu", "Cu", "Cu", "Cu", "Cu", "Cu", "Cu", "Cu", "Cu", "Cu", "Y", "Y", "As", "As", "As", "As", "Y", "In", "In", "In", "As", "As", "As", "As", "In", "Al", "Al", "Al", "Al", "As", "As", "As", "As", "In", "In", "In", "In", "As", "As", "As", "As", "Al", "Al", "Al", "Al", "As", "As", "As", "As", "In", "In", "In", "In", "As", "As", "As", "As", "Al", "Al", "Al", "Al", "As", "As", "As", "As", "In", "In", "In", "In", "As", "As", "As", "As", "Al", "Al", "Al", "Al", "As", "As", "As", "As", "Y", "Cu", "Cu", "Y", "Y", "Cu", "Cu", "Cu", "Cu", "Cu", "Cu", "Cu", "Cu", "Y", "Cu", "Cu", "Cu", "Y", "Cu", "Cu", "Cu", "Cu", "Y", "Y", "Cu", "Cu", "Cu", "Cu", "Cu", "Cu", "Cu", "Cu", "Cu", "Cu", "Y", "Y", "Cu", "Cu", "Cu", "Cu", "Cu", "Cu", "Cu", "Cu", "Cu", "Cu"], "cartesian_positions_angstrom": [[0.139, 0.804, -16.034], [2.206, 2.137, -16.021], [6.382, 2.134, -16.0], [4.274, 6.265, -16.046], [0.138, 3.513, -15.951], [4.293, 0.787, -15.941], [0.136, 6.347, -15.975], [4.301, 3.455, -15.933], [2.229, 0.116, -14.729], [6.359, 0.091, -14.739], [2.272, 4.134, -14.705], [6.351, 4.17, -14.742], [0.133, 4.774, -13.615], [6.472, 6.303, -13.645], [2.178, 6.296, -13.74], [4.33, 7.582, -13.518], [4.346, 4.963, -13.476], [0.069, 1.92, -13.412], [4.283, 2.133, -13.32], [2.192, 0.309, -12.184], [6.34, 0.124, -12.125], [2.03, 4.062, -12.131], [6.407, 4.235, -12.059], [0.235, 6.654, -11.552], [3.629, 6.273, -11.312], [2.05, 2.175, -10.192], [6.267, 2.128, -10.244], [4.162, 2.075, -8.609], [-0.01, 2.076, -8.556], [0.331, 6.236, -8.653], [3.865, 6.215, -8.584], [6.218, 5.931, -9.678], [0.011, -0.04, -7.26], [0.024, 4.19, -7.262], [4.147, 8.318, -7.253], [4.13, 4.125, -7.234], [6.234, -0.01, -5.909], [6.236, 4.167, -5.912], [2.079, 0.005, -5.884], [2.071, 4.148, -5.871], [6.233, 6.233, -4.298], [6.233, 2.078, -4.298], [2.078, 6.233, -4.298], [2.078, 2.078, -4.298], [0.0, 6.233, -2.695], [0.0, 2.078, -2.695], [4.156, 6.233, -2.695], [4.156, 2.078, -2.695], [0.0, 0.0, -1.348], [0.0, 4.156, -1.348], [4.156, 8.311, -1.348], [4.156, 4.156, -1.348], [6.233, 0.0, 0.0], [6.233, 4.156, 0.0], [2.078, 0.0, 0.0], [2.078, 4.156, 0.0], [6.233, 6.233, 1.603], [6.233, 2.078, 1.603], [2.078, 6.233, 1.603], [2.078, 2.078, 1.603], [0.0, 6.233, 3.206], [0.0, 2.078, 3.206], [4.156, 6.233, 3.206], [4.156, 2.078, 3.206], [0.0, 0.0, 4.554], [0.0, 4.156, 4.554], [4.156, 8.311, 4.554], [4.156, 4.156, 4.554], [6.239, 0.017, 5.906], [6.242, 4.146, 5.908], [2.072, 0.018, 5.906], [2.069, 4.146, 5.908], [6.334, 6.24, 7.479], [1.973, 6.24, 7.479], [6.243, 2.081, 7.534], [2.063, 2.082, 7.535], [4.153, 6.254, 8.914], [8.308, 2.047, 9.151], [4.153, 2.095, 9.154], [8.309, 6.232, 9.199], [4.152, 4.298, 10.341], [4.154, 8.209, 10.35], [8.309, 4.078, 10.519], [8.31, 0.041, 10.584], [6.154, 4.286, 11.884], [2.15, 4.286, 11.883], [2.147, 8.216, 11.932], [6.16, 8.212, 11.935], [4.153, 2.096, 12.649], [1.283, 2.345, 13.061], [7.026, 2.348, 13.059], [8.309, 5.875, 13.226], [4.15, 6.278, 13.216], [-0.004, 0.382, 13.359], [6.064, 0.328, 14.418], [2.24, 0.329, 14.416], [2.286, 4.061, 14.455], [6.02, 4.062, 14.457], [8.308, 7.634, 15.619], [6.233, 6.323, 15.583], [2.07, 6.323, 15.577], [8.305, 2.155, 15.703], [4.151, 7.681, 15.703], [4.152, 4.992, 15.757], [8.309, 4.967, 15.803], [4.151, 2.165, 15.95], [2.062, 0.076, 16.94], [6.245, 0.074, 16.943], [2.072, 4.273, 16.954], [6.237, 4.277, 16.959], [8.312, 6.365, 18.248], [4.151, 6.35, 18.248], [8.309, 0.83, 18.231], [4.154, 0.782, 18.325], [8.31, 3.559, 18.234], [4.155, 3.592, 18.299], [2.082, 2.185, 18.267], [6.227, 2.185, 18.261], [2.075, 4.285, 19.475], [6.235, 4.274, 19.49], [2.058, 0.092, 19.483], [6.252, 0.102, 19.494], [8.313, 2.179, 20.796], [4.155, 2.207, 20.776], [8.313, 4.954, 20.742], [4.16, 4.991, 20.796], [8.316, 7.721, 20.774], [4.157, 7.727, 20.759], [2.078, 6.344, 20.766], [6.242, 6.346, 20.758], [2.083, 0.105, 22.027], [6.235, 0.1, 22.03], [2.076, 4.25, 22.002], [6.239, 4.264, 22.028]]}}, {"contact_face": "(0001)", "contact_strains_percent": [-0.2, -3.9], "area_angstrom2": 103.6, "formula": "Al24As54Cu82In24Y22", "electron_barrier_eV": 0.4, "hole_barrier_eV": 0.96, "interface_energy_J_per_m2": 0.14, "k_mesh": [4, 2, 1], "largest_force_eV_per_angstrom": 0.08, "relaxation_settled": true, "thickest_mixed_layer_angstrom": 3.2, "contact_atoms": 104, "contact_atoms_over_3.6_angstrom_from_the_semiconductors": 72, "structure_from_the_learned_potential": {"lattice_angstrom": [[-8.311, 0.0, 0.0], [-4.156, -12.467, 0.0], [-4.14, -3.135, 39.974]], "species": ["Cu", "Cu", "Cu", "Cu", "Cu", "Cu", "Cu", "Cu", "Cu", "Cu", "Cu", "Cu", "Cu", "Cu", "Cu", "Y", "Y", "Y", "Cu", "Cu", "Y", "Cu", "Cu", "Y", "Cu", "Cu", "Cu", "Cu", "As", "Cu", "As", "As", "As", "Cu", "As", "As", "In", "Y", "Y", "In", "In", "In", "In", "In", "As", "As", "As", "As", "As", "As", "Al", "Al", "Al", "Al", "Al", "Al", "As", "As", "As", "As", "As", "As", "In", "In", "In", "In", "In", "In", "As", "As", "As", "As", "As", "As", "Al", "Al", "Al", "Al", "Al", "Al", "As", "As", "As", "As", "As", "As", "In", "In", "In", "In", "In", "In", "As", "As", "As", "As", "As", "As", "Al", "Al", "Al", "Al", "Al", "Al", "As", "As", "As", "As", "As", "As", "In", "In", "In", "In", "In", "In", "As", "As", "As", "As", "As", "As", "Al", "Al", "Al", "Al", "Al", "Al", "As", "As", "As", "As", "As", "As", "Cu", "Cu", "Y", "Y", "Cu", "Cu", "Cu", "Cu", "Cu", "Y", "Y", "Y", "Cu", "Cu", "Cu", "Cu", "Cu", "Cu", "Cu", "Cu", "Cu", "Cu", "Cu", "Cu", "Cu", "Cu", "Cu", "Y", "Y", "Y", "Y", "Y", "Cu", "Cu", "Cu", "Cu", "Cu", "Cu", "Cu", "Cu", "Cu", "Cu", "Cu", "Cu", "Cu", "Cu", "Cu", "Cu", "Cu", "Cu", "Cu", "Cu", "Cu", "Cu", "Cu", "Cu", "Cu", "Y", "Y", "Y", "Y", "Y", "Cu", "Cu", "Cu", "Cu", "Cu", "Cu", "Cu", "Cu", "Cu", "Cu"], "cartesian_positions_angstrom": [[-2.128, -1.524, -16.188], [-10.572, -9.039, -16.143], [-6.298, -3.985, -16.153], [-6.269, -9.007, -16.114], [-8.388, -10.224, -16.126], [-6.283, -6.444, -16.107], [-6.242, -11.458, -16.126], [-4.236, -2.769, -16.113], [-6.294, -1.523, -16.101], [-2.156, -4.001, -16.105], [-8.387, -5.228, -16.076], [-2.267, -6.423, -16.076], [-8.355, -0.278, -16.091], [-4.252, -7.73, -16.06], [-10.478, -11.477, -16.076], [-8.484, -7.715, -14.694], [-4.139, -0.079, -14.394], [-8.251, -3.083, -14.161], [-1.349, -0.55, -14.099], [-2.855, -2.633, -14.099], [-4.401, -5.129, -14.066], [-6.986, -0.346, -14.022], [-9.781, -10.154, -14.012], [-4.305, -10.352, -14.028], [-2.904, -7.743, -13.994], [-5.435, -2.5, -13.956], [-7.134, -10.041, -13.975], [-9.751, -5.403, -13.959], [-5.646, -7.756, -13.861], [-7.256, -5.823, -12.919], [-6.369, -11.542, -12.224], [-2.456, -4.317, -12.112], [-9.883, -8.461, -12.081], [-7.397, -8.251, -12.086], [-6.169, -3.82, -12.056], [-5.826, -0.037, -11.844], [-8.452, -0.944, -11.823], [-3.276, -1.67, -11.414], [-8.528, -4.039, -10.571], [-2.349, -6.51, -10.404], [-6.38, -6.68, -10.33], [-10.277, -10.38, -10.23], [-6.295, -9.761, -10.187], [-6.073, -2.033, -9.838], [-8.472, -6.176, -8.643], [-4.152, -10.362, -8.737], [-4.316, -6.286, -8.7], [-8.426, -2.069, -8.6], [-3.773, -2.073, -8.618], [-8.27, -10.393, -8.551], [-8.372, -8.312, -7.229], [-8.297, -4.132, -7.159], [-4.179, -8.332, -7.286], [-4.124, -4.17, -7.331], [-4.106, -0.02, -7.23], [0.009, 0.056, -7.292], [-10.44, -8.298, -5.907], [-2.095, -4.167, -5.902], [-6.26, -8.303, -5.93], [-6.177, -4.161, -5.925], [-10.378, -12.471, -5.936], [-6.188, -12.462, -5.903], [-10.389, -10.389, -4.298], [-2.078, -6.233, -4.298], [-6.233, -10.389, -4.298], [-6.233, -6.233, -4.298], [-6.233, -2.078, -4.298], [-2.078, -2.078, -4.298], [-8.311, -10.389, -2.695], [-8.311, -6.233, -2.695], [-4.156, -10.389, -2.695], [-4.156, -6.233, -2.695], [-4.156, -2.078, -2.695], [-8.311, -2.078, -2.695], [-8.311, -8.311, -1.348], [-8.311, -4.156, -1.348], [-4.156, -8.311, -1.348], [-4.156, -4.156, -1.348], [-4.156, 0.0, -1.348], [0.0, 0.0, -1.348], [-10.389, -8.311, 0.0], [-2.078, -4.156, 0.0], [-6.233, -8.311, 0.0], [-6.233, -4.156, 0.0], [-10.389, -12.467, 0.0], [-6.233, -12.467, 0.0], [-10.389, -10.389, 1.603], [-2.078, -6.233, 1.603], [-6.233, -10.389, 1.603], [-6.233, -6.233, 1.603], [-6.233, -2.078, 1.603], [-2.078, -2.078, 1.603], [-8.311, -10.389, 3.206], [-8.311, -6.233, 3.206], [-4.156, -10.389, 3.206], [-4.156, -6.233, 3.206], [-4.156, -2.078, 3.206], [-8.311, -2.078, 3.206], [-8.311, -8.311, 4.554], [-8.311, -4.156, 4.554], [-4.156, -8.311, 4.554], [-4.156, -4.156, 4.554], [-4.156, 0.0, 4.554], [0.0, 0.0, 4.554], [-10.39, -8.326, 5.891], [-2.078, -4.164, 5.912], [-6.234, -8.319, 5.894], [-6.233, -4.173, 5.924], [-10.388, -12.466, 5.925], [-6.236, -12.458, 5.924], [-10.394, -6.26, 7.479], [-2.085, -2.082, 7.497], [-6.229, -6.269, 7.505], [-6.241, -2.088, 7.505], [-10.391, -10.374, 7.513], [-6.24, -10.365, 7.513], [-8.324, -6.314, 9.106], [-4.14, -6.271, 9.108], [-8.322, -2.125, 9.116], [-4.159, -10.387, 9.125], [-8.314, -10.308, 9.138], [-4.159, -2.062, 9.124], [-8.304, -12.402, 10.401], [-8.332, -4.249, 10.394], [-0.035, -0.041, 10.427], [-4.162, -4.164, 10.414], [-4.122, -8.322, 10.494], [-8.321, -8.283, 10.596], [-10.414, -12.324, 11.775], [-6.241, -4.348, 11.795], [-6.243, -12.266, 11.816], [-2.105, -4.407, 11.816], [-6.129, -8.214, 12.029], [-10.474, -8.368, 12.164], [-7.016, -6.11, 13.337], [-9.632, -6.202, 13.342], [-4.18, -6.146, 13.396], [-4.702, -10.447, 13.476], [-10.126, -10.656, 13.517], [-2.926, -3.206, 13.65], [-7.11, -0.879, 13.69], [-5.456, -3.185, 13.653], [-1.35, -0.974, 13.699], [-4.182, -0.571, 13.709], [-8.34, -3.544, 13.715], [-8.19, -8.592, 13.947], [-8.354, -5.962, 15.47], [-8.39, -10.868, 15.628], [-6.227, -7.139, 15.591], [-2.151, -4.684, 15.586], [-6.247, -4.686, 15.582], [-10.484, -7.137, 15.59], [-4.22, -8.39, 15.641], [-10.489, -12.057, 15.664], [-10.478, -9.614, 15.677], [-6.294, -2.126, 15.676], [-6.287, -12.085, 15.704], [-8.381, -0.894, 15.696], [-4.207, -3.364, 15.66], [-2.136, -2.137, 15.691], [-6.272, -9.654, 15.788], [-8.373, -8.381, 17.75], [-4.193, -5.88, 17.574], [-8.36, -3.394, 17.638], [-4.231, -0.923, 17.668], [-4.231, -10.862, 17.662], [-7.019, -5.894, 17.643], [-2.841, -3.4, 17.7], [-7.014, -0.881, 17.725], [-7.059, -10.904, 17.749], [-2.838, -8.376, 17.699], [-9.691, -5.889, 17.64], [-5.579, -3.413, 17.697], [-1.428, -0.909, 17.75], [-9.737, -10.876, 17.742], [-5.579, -8.332, 17.726], [-10.453, -7.128, 19.745], [-6.29, -4.652, 19.724], [-2.139, -2.161, 19.763], [-10.443, -12.125, 19.764], [-6.303, -9.625, 19.75], [-6.292, -7.126, 19.756], [-2.133, -4.651, 19.713], [-6.283, -2.151, 19.752], [-6.314, -12.133, 19.78], [-10.45, -9.62, 19.77], [-8.368, -5.894, 19.722], [-4.209, -3.412, 19.75], [-8.369, -0.905, 19.774], [-8.379, -10.87, 19.803], [-4.214, -8.37, 19.758], [-8.395, -8.371, 21.798], [-4.22, -5.896, 21.75], [-8.351, -3.396, 21.699], [-4.205, -0.901, 21.798], [-4.224, -10.89, 21.618], [-7.018, -5.894, 21.796], [-2.836, -3.412, 21.818], [-6.995, -0.894, 21.826], [-7.008, -10.842, 21.848], [-2.88, -8.4, 21.841], [-9.735, -5.853, 21.781], [-5.554, -3.394, 21.798], [-1.421, -0.923, 21.826], [-9.749, -10.88, 21.839], [-5.597, -8.406, 21.824]]}, "structure_relaxed_in_r2scan": {"lattice_angstrom": [[-8.311, 0.0, 0.0], [-4.156, -12.467, 0.0], [-4.15, -3.143, 40.007]], "species": ["Cu", "Cu", "Cu", "Cu", "Cu", "Cu", "Cu", "Cu", "Cu", "Cu", "Cu", "Cu", "Cu", "Cu", "Cu", "Y", "Y", "Y", "Cu", "Cu", "Y", "Cu", "Cu", "Y", "Cu", "Cu", "Cu", "Cu", "As", "Cu", "As", "As", "As", "Cu", "As", "As", "In", "Y", "Y", "In", "In", "In", "In", "In", "As", "As", "As", "As", "As", "As", "Al", "Al", "Al", "Al", "Al", "Al", "As", "As", "As", "As", "As", "As", "In", "In", "In", "In", "In", "In", "As", "As", "As", "As", "As", "As", "Al", "Al", "Al", "Al", "Al", "Al", "As", "As", "As", "As", "As", "As", "In", "In", "In", "In", "In", "In", "As", "As", "As", "As", "As", "As", "Al", "Al", "Al", "Al", "Al", "Al", "As", "As", "As", "As", "As", "As", "In", "In", "In", "In", "In", "In", "As", "As", "As", "As", "As", "As", "Al", "Al", "Al", "Al", "Al", "Al", "As", "As", "As", "As", "As", "As", "Cu", "Cu", "Y", "Y", "Cu", "Cu", "Cu", "Cu", "Cu", "Y", "Y", "Y", "Cu", "Cu", "Cu", "Cu", "Cu", "Cu", "Cu", "Cu", "Cu", "Cu", "Cu", "Cu", "Cu", "Cu", "Cu", "Y", "Y", "Y", "Y", "Y", "Cu", "Cu", "Cu", "Cu", "Cu", "Cu", "Cu", "Cu", "Cu", "Cu", "Cu", "Cu", "Cu", "Cu", "Cu", "Cu", "Cu", "Cu", "Cu", "Cu", "Cu", "Cu", "Cu", "Cu", "Cu", "Y", "Y", "Y", "Y", "Y", "Cu", "Cu", "Cu", "Cu", "Cu", "Cu", "Cu", "Cu", "Cu", "Cu"], "cartesian_positions_angstrom": [[-2.118, -1.513, -16.201], [-10.535, -9.025, -16.149], [-6.28, -3.982, -16.189], [-6.252, -8.996, -16.12], [-8.362, -10.21, -16.122], [-6.259, -6.44, -16.134], [-6.228, -11.449, -16.128], [-4.218, -2.758, -16.154], [-6.279, -1.518, -16.122], [-2.139, -3.999, -16.127], [-8.371, -5.223, -16.104], [-2.246, -6.424, -16.073], [-8.34, -0.27, -16.104], [-4.231, -7.738, -16.065], [-10.455, -11.471, -16.085], [-8.438, -7.677, -14.665], [-4.118, -0.077, -14.415], [-8.252, -3.054, -14.196], [-1.339, -0.558, -14.105], [-2.838, -2.643, -14.12], [-4.398, -5.124, -14.097], [-6.963, -0.354, -14.02], [-9.747, -10.141, -13.996], [-4.273, -10.363, -14.084], [-2.89, -7.743, -13.978], [-5.414, -2.494, -13.998], [-7.104, -10.024, -13.942], [-9.74, -5.379, -13.953], [-5.599, -7.753, -13.799], [-7.249, -5.815, -12.808], [-6.33, -11.543, -12.205], [-2.478, -4.31, -12.112], [-9.875, -8.469, -12.054], [-7.435, -8.24, -12.067], [-6.155, -3.758, -12.099], [-5.833, -0.001, -11.842], [-8.456, -0.955, -11.808], [-3.284, -1.674, -11.438], [-8.507, -4.08, -10.606], [-2.385, -6.506, -10.421], [-6.421, -6.689, -10.312], [-10.307, -10.372, -10.232], [-6.316, -9.762, -10.17], [-6.1, -2.011, -9.871], [-8.513, -6.192, -8.605], [-4.17, -10.382, -8.702], [-4.339, -6.285, -8.682], [-8.429, -2.113, -8.574], [-3.8, -2.072, -8.62], [-8.303, -10.397, -8.532], [-8.385, -8.311, -7.233], [-8.307, -4.146, -7.149], [-4.188, -8.34, -7.285], [-4.142, -4.165, -7.333], [-4.117, -0.024, -7.235], [0.008, 0.024, -7.287], [-10.449, -8.302, -5.887], [-2.112, -4.168, -5.887], [-6.27, -8.304, -5.913], [-6.186, -4.165, -5.903], [-10.381, -12.474, -5.915], [-6.197, -12.462, -5.889], [-10.389, -10.389, -4.298], [-2.078, -6.233, -4.298], [-6.233, -10.389, -4.298], [-6.233, -6.233, -4.298], [-6.233, -2.078, -4.298], [-2.078, -2.078, -4.298], [-8.311, -10.389, -2.695], [-8.311, -6.233, -2.695], [-4.156, -10.389, -2.695], [-4.156, -6.233, -2.695], [-4.156, -2.078, -2.695], [-8.311, -2.078, -2.695], [-8.311, -8.311, -1.348], [-8.311, -4.156, -1.348], [-4.156, -8.311, -1.348], [-4.156, -4.156, -1.348], [-4.156, 0.0, -1.348], [0.0, 0.0, -1.348], [-10.389, -8.311, 0.0], [-2.078, -4.156, 0.0], [-6.233, -8.311, 0.0], [-6.233, -4.156, 0.0], [-10.389, -12.467, 0.0], [-6.233, -12.467, 0.0], [-10.389, -10.389, 1.603], [-2.078, -6.233, 1.603], [-6.233, -10.389, 1.603], [-6.233, -6.233, 1.603], [-6.233, -2.078, 1.603], [-2.078, -2.078, 1.603], [-8.311, -10.389, 3.206], [-8.311, -6.233, 3.206], [-4.156, -10.389, 3.206], [-4.156, -6.233, 3.206], [-4.156, -2.078, 3.206], [-8.311, -2.078, 3.206], [-8.311, -8.311, 4.554], [-8.311, -4.156, 4.554], [-4.156, -8.311, 4.554], [-4.156, -4.156, 4.554], [-4.156, 0.0, 4.554], [0.0, 0.0, 4.554], [-10.388, -8.322, 5.884], [-2.077, -4.161, 5.907], [-6.235, -8.318, 5.885], [-6.234, -4.171, 5.916], [-10.387, -12.462, 5.919], [-6.235, -12.455, 5.918], [-10.388, -6.259, 7.49], [-2.082, -2.08, 7.507], [-6.229, -6.269, 7.512], [-6.232, -2.086, 7.513], [-10.386, -10.369, 7.521], [-6.232, -10.362, 7.522], [-8.32, -6.302, 9.103], [-4.14, -6.271, 9.093], [-8.316, -2.109, 9.11], [-4.151, -10.365, 9.116], [-8.309, -10.314, 9.13], [-4.154, -2.07, 9.123], [-8.299, -12.411, 10.404], [-8.328, -4.227, 10.398], [-0.026, -0.013, 10.418], [-4.162, -4.18, 10.414], [-4.116, -8.308, 10.518], [-8.305, -8.285, 10.592], [-10.411, -12.31, 11.753], [-6.242, -4.342, 11.762], [-6.227, -12.224, 11.778], [-2.1, -4.404, 11.781], [-6.139, -8.215, 12.02], [-10.442, -8.357, 12.124], [-7.007, -6.095, 13.317], [-9.657, -6.183, 13.327], [-4.186, -6.059, 13.493], [-4.716, -10.48, 13.531], [-10.115, -10.66, 13.497], [-2.91, -3.188, 13.632], [-7.081, -0.928, 13.661], [-5.476, -3.165, 13.634], [-1.364, -0.999, 13.662], [-4.182, -0.59, 13.726], [-8.346, -3.549, 13.726], [-8.21, -8.568, 13.965], [-8.355, -5.97, 15.452], [-8.399, -10.87, 15.605], [-6.234, -7.129, 15.607], [-2.138, -4.681, 15.58], [-6.267, -4.677, 15.582], [-10.482, -7.138, 15.603], [-4.23, -8.376, 15.667], [-10.482, -12.072, 15.65], [-10.5, -9.636, 15.676], [-6.3, -2.132, 15.681], [-6.3, -12.088, 15.704], [-8.38, -0.886, 15.673], [-4.207, -3.383, 15.641], [-2.127, -2.138, 15.683], [-6.294, -9.641, 15.817], [-8.372, -8.392, 17.751], [-4.191, -5.875, 17.552], [-8.369, -3.397, 17.665], [-4.23, -0.929, 17.706], [-4.226, -10.871, 17.625], [-7.019, -5.896, 17.646], [-2.84, -3.395, 17.693], [-7.012, -0.883, 17.727], [-7.056, -10.915, 17.766], [-2.83, -8.383, 17.701], [-9.686, -5.896, 17.64], [-5.586, -3.417, 17.698], [-1.433, -0.904, 17.747], [-9.729, -10.886, 17.743], [-5.588, -8.336, 17.75], [-10.452, -7.129, 19.736], [-6.29, -4.65, 19.726], [-2.13, -2.165, 19.771], [-10.444, -12.121, 19.778], [-6.299, -9.63, 19.76], [-6.29, -7.122, 19.765], [-2.134, -4.649, 19.705], [-6.282, -2.147, 19.763], [-6.312, -12.136, 19.8], [-10.452, -9.627, 19.774], [-8.364, -5.893, 19.729], [-4.208, -3.407, 19.753], [-8.367, -0.902, 19.78], [-8.378, -10.869, 19.819], [-4.212, -8.377, 19.759], [-8.384, -8.358, 21.777], [-4.22, -5.906, 21.766], [-8.361, -3.396, 21.722], [-4.195, -0.904, 21.777], [-4.226, -10.899, 21.674], [-7.001, -5.883, 21.804], [-2.841, -3.42, 21.832], [-6.989, -0.904, 21.839], [-6.997, -10.838, 21.869], [-2.871, -8.4, 21.831], [-9.751, -5.848, 21.776], [-5.558, -3.394, 21.814], [-1.415, -0.926, 21.847], [-9.746, -10.88, 21.86], [-5.592, -8.416, 21.83]]}}], "notes_on_the_results": {"notes": ["in cells 1 and 2 the two interfaces together are rich in the semiconductor's anions, as the search could choose among a face's endings and add atoms; a real contact with fewer to draw on could have another barrier", "at electron barriers under 0.08 eV the Fermi level is inside r²SCAN's own conduction band, whose electrons may hold the barrier up", "in 1 of its 2 cells the two crystals have mixed, so the interface isn't abrupt: the barrier there is that of the mixed layer found, and not of the contact's own crystal and face, and the interface energy includes the heat of that reaction, as far as this thin cell and short search let it go", "the search could add or remove atoms at the chemical potentials given, as if from a reservoir, and the interface energy includes what that gained; had the two crystals been their only source, with pure elements left over or the alloy's proportions shifted, the same cells would give 0.56 J/m², or less if those elements reacted in turn", "along (001) this ordered alloy is a stack of pure planes, and the search tried only three of each face's four endings, so which parent compound's layer meets the contact, and a surplus of up to a plane, may come from that limit or from only a slight preference"]}, "run_times": ["structure search with the learned potential PET-MAD, 3 runs (134 to 206 atoms): 1,001 to 1,531 s each on 16 vCPUs (AMD EPYC).", "r²SCAN relaxation in our DFT code (134 atoms): 163 s on 16 vCPUs (AMD EPYC).", "r²SCAN single point in our DFT code (134 atoms): 1,714 s on 16 vCPUs (AMD EPYC).", "r²SCAN relaxation in our DFT code (206 atoms): 256 s on 60 vCPUs (AMD EPYC).", "r²SCAN single point in our DFT code (206 atoms): 136 s on 60 vCPUs (AMD EPYC)."]}